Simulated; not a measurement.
{"formula": "MgPd3Al9", "space_group": "C2/m", "property": "relaxed structure and formation energy", "method": {"name": "r²SCAN", "program": "dft", "known_error": "On alloys and other crystals with few anions or none in our tests, it missed measured formation enthalpies by 0.05 eV per atom and volumes by 1.5% on average. Its competing phases and elements may have used any of our builds. Put on one zero, their energies agreed within 0.13 meV per atom in nine of ten, but about one magnetic run in fifty ended in another state."}, "notes": ["A learned potential took the relaxation's first steps, and DFT finished it. No distortion of lower symmetry was looked for, except any that an order of spins or orbitals brings, so the crystal may be unstable against one.", "The hull is built from a list of measured and predicted phases of these elements, in the same method. Most of those were relaxed by a learned potential and then loosely by DFT, which in a few left the potential's cell as it was.", "In our tests the cohesive energies of 22 transition metals missed by 0.4 eV per atom on average, and a compound carries its elements' errors in proportion.", "The states at the Fermi level are averaged over about 0.1 eV.", "A label such as Pd1 counts that element's sites, in the structure's order.", "The formation energy is relative to hcp Mg, fcc Pd (ferromagnetic in r²SCAN, unlike the real metal; the moments lower that metal by about 10 meV per Pd atom) and fcc Al.", "Our list of phases has no other structure of this formula, so none was compared."], "structure": {"cell": {"a": 5.283, "b": 12.541, "c": 6.798, "beta": 112.04}, "sites": [["Mg", "2a", 0, 0, 0], ["Pd", "2d", 0, 0.5, 0.5], ["Pd", "4e", 0.25, 0.25, 0], ["Al", "2c", 0, 0, 0.5], ["Al", "8j", 0.1044, 0.3898, 0.2146], ["Al", "8j", 0.1709, 0.1764, 0.3434]], "relaxed_in": "r²SCAN", "before_relaxation": {"source": "a calculated one from the Alexandria database", "space_group": "C2/m", "cell": {"a": 5.321, "b": 12.652, "c": 6.839, "beta": 111.7}, "sites": [["Mg", "2a", 0, 0, 0], ["Pd", "2d", 0, 0.5, 0.5], ["Pd", "4e", 0.25, 0.25, 0], ["Al", "2c", 0, 0, 0.5], ["Al", "8j", 0.1037, 0.3906, 0.2135], ["Al", "8j", 0.1691, 0.1761, 0.343]]}}, "values": {"formation_energy_eV_per_atom": -0.415, "energy_above_hull_meV_per_atom": 67, "cohesive_energy_eV_per_atom": 3.98, "band_gap_eV": 0.0, "states_at_fermi_level_per_eV_per_atom": 0.25, "unenhanced_sommerfeld_coefficient_mJ_per_K2_per_mol_of_atoms": 0.58, "density_g_per_cm3": 4.66, "volume_Å3_per_atom": 16.06, "magnetic_order": "none", "dimensions_of_bonding": 3, "is_polar": false, "nearest_neighbours_Å": {"Pd–Al": 2.58, "Mg–Al": 3.09}, "neighbours": {"Mg": "14 Al at 3.09 to 3.40 Å and 6 Pd (4 at 3.40 and 2 at 3.43 Å)", "Pd1": "10 Al (4 at 2.60, 2 at 2.64 and 4 at 2.77 Å) and 2 Mg at 3.43 Å [icosahedron]", "Pd2": "8 Al (4 at 2.58, 2 at 2.68 and 2 at 2.71 Å), 2 Pd at 2.64 Å and 2 Mg at 3.40 Å [icosahedron]", "Al1": "2 Pd at 2.64 Å, 8 Al (4 at 2.65 and 4 at 2.75 Å) and 2 Mg at 3.40 Å [icosahedron]", "Al2": "3 Pd (2 at 2.58 and 1 at 2.60 Å), 7 Al at 2.65 to 2.91 Å and 2 Mg at 3.27 and 3.28 Å [distorted icosahedron]", "Al3": "3 Pd (1 at 2.68, 1 at 2.71 and 1 at 2.77 Å), 10 Al at 2.70 to 3.33 Å and 1 Mg at 3.09 Å"}, "lowest_mixture_of_other_formulas": [{"formula": "Pd8Al21", "space_group": "I4_1/a", "share_of_atoms": 0.697, "formation_energy_eV_per_atom": -0.556, "structure_is_from": "the Materials Project"}, {"formula": "Mg2PdAl3", "space_group": "P6_3/mmc", "share_of_atoms": 0.231, "formation_energy_eV_per_atom": -0.408, "structure_is_from": "Alexandria"}, {"formula": "Al", "share_of_atoms": 0.072}], "energy_above_that_mixture_meV_per_atom": 67}, "notes_on_the_results": {"notes": ["No moments survive from a start with parallel spins."]}, "run_times": {"relaxation_and_ground_state": ["The learned potential PET-MAD, first guess at the structure, which DFT may not use (13 atoms): 10 s on 4 vCPUs (AMD EPYC).", "r²SCAN single point, 2 runs (13 atoms): 12 s (192 k-points, light settings) and 14 s (48 k-points, spin-polarised) on 4 vCPUs (AMD EPYC).", "r²SCAN single point (13 atoms, 192 k-points, spin-polarised, light settings): 9 s on 16 vCPUs (AMD EPYC).", "r²SCAN relaxation, 3 runs (13 atoms): from 11 s (240 k-points, 5 steps) to 14 s (450 k-points, 3 steps) on 16 vCPUs (AMD EPYC), summing to 39 s.", "r²SCAN single point with band energies (13 atoms, 240 k-points, bands at 338 k-points): 11 s on 16 vCPUs (AMD EPYC).", "Together these used 18 vCPU-minutes."]}}